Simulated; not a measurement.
{"formula": "Ti2InC", "space_group": "R3m", "property": "Bader charges", "method": {"name": "r²SCAN, with Bader's analysis of the density", "program": "our DFT code", "known_error": "In our tests on over 100 crystals, our DFT code's and VASP's mean charges of an element differed by 0.01 e in the median, and by about 0.3 e at most, in perchlorates, where our DFT code's match a calculation with all the electrons."}, "notes": ["Sites are numbered by element in the order of the structure's list, and are given only where an element's atoms differ by 0.05 e or more.", "A Bader charge is not an oxidation state: in a salt it's usually smaller, and in an alloy it also counts how the atoms share the space.", "Our own script averages the atoms' charges, and gives any maximum of the density on a bond between two like atoms of a non-metal or metalloid to those atoms.", "Electrons between the atoms, as in an electride, count as an atom's unless the density has a maximum there."], "caution": "The crystal's structure or ground state is in some doubt; see the notes after the results.", "structure": {"cell": {"a": 3.126, "c": 21.318}, "sites": [["Ti", "3a", 0, 0, 0], ["Ti", "3a", 0, 0, 0.2289], ["In", "3a", 0, 0, 0.4479], ["C", "3a", 0, 0, 0.6155]], "relaxed_in": "r²SCAN", "starting_structure": "a calculated one from the Alexandria database"}, "values": {"mean_charges_e": {"Ti": 1.46, "In": -0.77, "C": -2.14}, "charges_of_unlike_sites_e": {"Ti1": 1.49, "Ti2": 1.42}, "mean_basin_volumes_Å3": {"Ti": 10.4, "In": 25.6, "C": 13.7}}, "ground_state": {"method": "r²SCAN", "program": "our DFT code", "energy_above_hull_meV_per_atom": 28, "magnetic_order": "none"}, "notes_on_the_results": {"notes": ["The remaining notes are on the crystal's structure and ground state.", "The crystal lies 28 meV per atom above another structure of this formula, one from the Materials Project in space group P6_3/mmc."]}, "run_times": {"this_property": ["Our DFT code, r²SCAN single point with Bader charges (4 atoms, 4,624 k-points): 45 s on 4 vCPUs (Intel Xeon)."]}}